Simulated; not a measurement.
{"formula": "BaPd4SnAs2", "space_group": "P4/mmm", "property": "orbital make-up of the electronic states", "method": {"name": "r²SCAN, with Löwdin's projections of the states", "program": "our DFT code", "known_error": "In our tests on 61 crystals, our DFT code and VASP agreed within 0.05 eV on a centre and 1 point on a share nine times in ten, but another choice of orbitals often changes a share by 10 to 60% of itself, and typically moves a centre by 0.1 eV, or by 0.3 for an early metal's d and 0.7 for a metal's p."}, "notes": ["Our DFT code projects the states on free atoms' orbitals, made orthogonal by Löwdin's method, and our own script averages over energy, so counts and shares are approximate.", "A shell's centre is the mean energy of the middle 80% of its filled states, over all its element's atoms, and its marks are the means around their 10% and 90% points. Its count includes its share of the bonds, so a formally empty shell has one too.", "Energies are from the Fermi level, and states are counted down to −12 eV, or −17 for Ba 5p, Sn 5s, Sn 5p, As 4s and As 4p. A shell may have gaps between its marks, so its centre is a mean and needn't be a level. Weight in a distant band can pull a mark far out, and the centre too.", "Densities of states are of both spins, and are converged to about 5%, except beside narrow peaks and in dips. Those at the Fermi level are averaged over about 0.1 eV, so beside a steep edge they take in its tail.", "The rest of the states lies in shells that aren't named, such as most elements' outer s, or in no orbital, as between the atoms. Most metals' empty p shells aren't projected on, so their neighbours' counts and shares take in part of that weight.", "The empty d shell of Ba is projected on for the shares, and not for the counts.", "The d shell of Ba is wide enough to take in part of the neighbours' states, so its weight at the Fermi level can be too high.", "These states are calculated without spin–orbit coupling, which would split Ba 5p and Sn 5p."], "values": {"filled_shells": {"Ba 5p": {"electrons_per_atom": 6.0, "centre_eV": -13.29, "lower_mark_eV": -13.8, "upper_mark_eV": -11.6}, "Pd 4d": {"electrons_per_atom": 9.3, "centre_eV": -3.1, "lower_mark_eV": -4.7, "upper_mark_eV": -1.5}, "Sn 5s": {"electrons_per_atom": 1.4, "centre_eV": -7.95, "lower_mark_eV": -8.9, "upper_mark_eV": -1.5}, "Sn 5p": {"electrons_per_atom": 2.6, "centre_eV": -3.66, "lower_mark_eV": -5.3, "upper_mark_eV": -0.7}, "As 4s": {"electrons_per_atom": 1.7, "centre_eV": -11.23, "lower_mark_eV": -13.0, "upper_mark_eV": -6.1}, "As 4p": {"electrons_per_atom": 3.8, "centre_eV": -3.44, "lower_mark_eV": -5.7, "upper_mark_eV": -0.5}}, "states_at_the_fermi_level_per_eV_per_atom": 0.48, "mean_states_per_eV_per_atom_in_ranges_from_the_fermi_level": {"−1.5 to 0 eV": 0.55, "−0.3 to 0 eV": 0.55, "0 to 0.3 eV": 0.43, "0 to 1.5 eV": 0.38}, "shares_at_the_fermi_level_percent": {"Pd 4d": 39, "As 4p": 27, "Sn 5p": 14, "Ba 5d": 8, "As 4s": 3, "Sn 5s": 2, "the rest": 8}, "states_at_the_fermi_level_per_eV_per_atom_of_its_element": {"Ba 5d": 0.31, "Pd 4d": 0.37, "Sn 5s": 0.064, "Sn 5p": 0.52, "As 4s": 0.054, "As 4p": 0.51}}, "structure": {"cell": {"a": 4.452, "c": 8.267}, "sites": [["Ba", "1a", 0, 0, 0], ["Pd", "4i", 0, 0.5, 0.3184], ["Sn", "1b", 0, 0, 0.5], ["As", "2h", 0.5, 0.5, 0.1671]], "relaxed_in": "r²SCAN", "starting_structure": "a calculated one from the Alexandria database"}, "ground_state": {"method": "r²SCAN", "program": "our DFT code", "energy_above_hull_meV_per_atom": 77, "magnetic_order": "none"}, "notes_on_the_results": {"notes": ["Within 1.5 eV of the Fermi level the density of states, per eV and atom and averaged over about 0.1 eV, is highest (0.75) at −0.80 eV. It stays above half of that from −1.23 to +0.33 eV. Within 1.5 eV of the Fermi level it is lowest (0.20) at −1.35 eV."]}, "run_times": {"this_property": ["Our DFT code, r²SCAN single point with density of states, 2 runs (8 atoms, 320 k-points, 1,800-point k-mesh for the density of states): 14 to 17 s each on 16 vCPUs (AMD EPYC).", "Of these, the runs added for the analysis of the shells (methods run: r²SCAN) used 4.5 vCPU-minutes.", "Of these, the runs added for the analysis of the Fermi level (methods run: r²SCAN) used 3.7 vCPU-minutes.", "A calculation may also rest on runs that weren't added for it."]}}